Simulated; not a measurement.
{"formula": "CsNiPdF6", "space_group": "C2", "property": "electric field gradients and quadrupole couplings", "method": {"name": "r²SCAN+U (U = 2.4 eV on Ni)", "program": "our DFT code", "known_error": "In our tests on 74 crystals, none a known magnet or with a U, 83 quadrupole couplings lay typically 10% from the measured ones, but small ones can be far off, and in four salts with nearly degenerate d orbitals Fe's Mössbauer splittings were mostly 1.6 to 3 times too large."}, "notes": ["The gradients are for atoms at rest. Vzz is the tensor's principal value of largest size. A coupling is the size of eQVzz/h, for the isotope's tabulated quadrupole moment Q (Stone, IAEA, INDC(NDS)-0833, 2021). A site's number counts its element's sites in the structure's order.", "The gradient at Ni is less sure than the known error says. In our repeats of gradients over 0.3 × 10²¹ V/m² that passed our other checks, our DFT code's and VASP's sizes differed by over a quarter at 17 of 48 sites of Ni and 12 of 44 of Ir, against 4% of all others.", "The gradients are those of the magnetic state, whose order, uneven filling of the orbitals or slight distortion can give a site a gradient or an asymmetry that the structure's symmetry forbids. Where it makes a site's atoms differ, the largest is given. An NQR line leaves out the hyperfine field of that order, which would split it.", "The remaining notes are on the crystal's structure and ground state.", "r²SCAN+U can choose the wrong magnetic order, or give one to a crystal that really has none."], "caution": "The crystal's structure or ground state is in some doubt; see the notes after the results.", "values": {"sites": {"Cs": {"Vzz_1e21_V_per_m2": -13.6, "asymmetry": 0.23, "Vzz_axis": "along c", "isotope": "133Cs", "quadrupole_coupling_size_MHz": 1.13, "highest_NQR_line_MHz": 0.241}, "Ni": {"Vzz_1e21_V_per_m2": 2.42, "asymmetry": 0.04, "isotope": "61Ni", "quadrupole_coupling_size_MHz": 9.47, "highest_NQR_line_MHz": 4.74}, "Pd": {"Vzz_1e21_V_per_m2": null}, "F1": {"Vzz_1e21_V_per_m2": 15.1, "asymmetry": 0.55}, "F2": {"Vzz_1e21_V_per_m2": -8.36, "asymmetry": 0.61}, "F3": {"Vzz_1e21_V_per_m2": 15.0, "asymmetry": 0.57}}}, "structure": {"cell": {"a": 5.424, "b": 9.185, "c": 6.628, "beta": 90.75}, "sites": [["Cs", "2a", 0, 0, 0], ["Ni", "2b", 0, 0.6653, 0.5], ["Pd", "2b", 0, 0.3296, 0.5], ["F", "4c", 0.1366, 0.4914, 0.6606], ["F", "4c", 0.1691, 0.8034, 0.6806], ["F", "4c", 0.179, 0.1796, 0.6577]], "relaxed_in": "r²SCAN+U (U = 2.4 eV on Ni)", "starting_structure": "a calculated one from the Alexandria database"}, "ground_state": {"method": "r²SCAN+U", "program": "our DFT code", "energy_above_hull_meV_per_atom": 74, "magnetic_order": "ferromagnetic", "kind_of_order_is_decided_in_this_method": false}, "notes_on_the_results": {"notes": ["In 10²¹ V/m², Vzz comes out as −17.5 (asymmetry 0.07) at Pd. That isn't given as a value, since it's what is left of large parts that cancel, on which our codes have disagreed.", "The remaining notes are on the crystal's structure and ground state.", "The magnetic order is undecided, since the lowest states are too close to rank with confidence.", "The crystal has moments on Pd, which has no U, and in our tests on such compounds the gap in r²SCAN+U was typically a third of HSE06's."]}, "run_times": {"this_property": ["Our DFT code, r²SCAN+U single point with electric field gradients (9 atoms, 240 k-points, spin-polarised): 32 s on 16 vCPUs (Intel Xeon)."]}}